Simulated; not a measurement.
{"formula": "Ni3Ga7", "space_group": "Im-3m", "property": "electron–phonon coupling and superconductivity", "method": {"name": "Harmonic phonons and their coupling to the electrons by linear response in r²SCAN, without spin–orbit coupling, and then the isotropic Eliashberg equations, with an assumed μ* of 0.13, the conventional value (arXiv:cond-mat/9604124), which we take at the phonons' root mean square energy", "program": "dft", "known_error": "In our tests on 39 superconductors it gave 0.3 to 5.5 times the measured transition temperature, and typically 1.3 times, on 20 its λ was typically 1.5 times the value inferred from experiment, and a few metals that hardly superconduct, or don't, got transitions of up to 12 K."}, "notes": ["The mesh of phonons stands for a supercell 14 Å wide. The electrons' smearing of 0.4 eV, with which the phonons were calculated, can hide a weak charge-density wave. For the sums over the Fermi surface, the phonons and their coupling were interpolated onto a much denser mesh.", "A transition temperature of zero means that none was found down to 0.1 K.", "The remaining notes are on the crystal's structure and ground state.", "A real form can lie above another if it is made at high pressure or temperature. DFT can also misrank two forms, as r²SCAN puts rutile above anatase, and hcp Co above bcc."], "caution": "The crystal's structure or ground state is in some doubt; see the notes after the results.", "structure": {"cell": {"a": 8.364}, "sites": [["Ni", "12e", 0.3505, 0, 0], ["Ga", "12d", 0.25, 0, 0.5], ["Ga", "16f", 0.1609, 0.1609, 0.1609]], "relaxed_in": "r²SCAN", "starting_structure": "a calculated one from the Materials Project"}, "values": {"electron_phonon_coupling_lambda": 0.31, "lambda_by_the_element_that_moves": {"Ni": 0.06, "Ga": 0.25}, "three_lowest_branches_share_of_lambda_percent": 15, "most_strongly_coupled_share_of_the_zone_that_gives_half_of_lambda_percent": 46, "superconducting_temperature_K": 0.0, "superconducting_temperature_at_other_mu_star_K": {"0.10": 0.1, "0.16": 0}, "superconducting_temperature_anisotropic_K": 0.0, "sommerfeld_coefficient_with_phonon_enhancement_mJ_per_K2_per_mol_of_formula_units": 6.2, "states_of_both_spins_at_fermi_level_per_eV_per_atom": 0.2, "plasma_energy_eV": 4.9, "root_mean_square_fermi_speed_1e6_m_per_s": 0.83, "coupling_weighted_logarithmic_mean_phonon_energy_meV": 13, "coupling_weighted_root_mean_square_phonon_energy_meV": 16, "lambda_times_mean_square_phonon_energy_meV2": 86, "phonon_energy_below_which_half_of_lambda_lies_meV": 13, "highest_phonon_energy_meV": 38}, "ground_state": {"method": "r²SCAN", "program": "dft", "energy_above_hull_meV_per_atom": 30, "magnetic_order": "none"}, "notes_on_the_results": {"notes": ["With an eighth of the points on the mesh for the Fermi surface, λ comes out 3% higher. The full mesh's density of states is within 3% of the converged one. The phonons' own mesh wasn't refined.", "The remaining notes are on the crystal's structure and ground state.", "The crystal lies 30 meV per atom above another structure of this formula, one from our own calculations in space group R-3m."]}, "run_times": {"this_property": ["r²SCAN single point, 2 runs (20 atoms): 5 s (32 k-points) and 19 s (7×7×7 k-mesh) on 4 vCPUs (AMD EPYC).", "r²SCAN relaxation (20 atoms, 5×5×5 k-mesh, 2 steps): 6 s on 16 vCPUs (AMD EPYC).", "r²SCAN DFPT electron–phonon coupling with its ground state, Boltzmann resistivity and Eliashberg equations (20 atoms, 4×4×4 k-mesh, 2×2×2 q-mesh, 12×12×12 fine k- and q-mesh): 20 min on 60 vCPUs (Intel Xeon).", "Together these used 20 vCPU-hours."]}}